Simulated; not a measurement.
{"formula": "Ag4HgGe2S7", "space_group": "Cc", "property": "point defect", "of": {"defect": "F on S's site", "site": ["S", "4a", 0.3902, 0.1855, 0.6122]}, "method": {"name": "r²SCAN supercell at one k-point, searched from several starting structures in PBEsol, corrected for its size, and set against HSE06's band edges", "program": "VASP 6.6.1, with our DFT code for the band edges and the permittivity, and pydefect 0.10.1 for the correction", "known_error": "Twenty donors' levels were 0.15 eV from measured ones on average, but the seven deeper than 0.1 eV were 0.4 off and the worst 1.4; formation energies were 0.5 eV off for Schottky and Frenkel pairs, nearly all in halides, and a like calculation of neutral oxygen vacancies was 0.8 eV off."}, "notes": ["Charges from +1 to −1 were calculated, in a supercell of 84 atoms whose images lie 10.6 Å apart. There, at one mean-value k-point, away from Γ, VASP relaxed eleven defect structures with PBEsol, and then, with r²SCAN, the best at each charge that the defect held. A relaxation stops, often at its first step in the second functional, once it is predicted to gain under 4 meV more in the first or 8 meV in the second, and that gain is counted. One that runs out of steps may have up to 50 meV left. The size correction (after Kumagai and Oba) uses a static permittivity of 11.6 to 14.5 by axis. Of three sites it is on the one that is lowest at a charge of +1, by 0.20 and 0.65 eV in PBEsol. Its other charges were started only there, and on another site its levels may differ. Of the seven sites that S has, only three were calculated.", "Only the nearest neighbours are listed, so longer bonds may be left out.", "The remaining notes are on the crystal's structure and ground state.", "r²SCAN puts Cu's and Ag's filled d levels too high, so such a compound's gap is typically 0.6 to 1.1 eV too narrow, and can close."], "values": {"host_band_gap_eV": 1.62, "stable_charges": [1, -1], "transition_levels": [{"charges": "+1/-1", "above_valence_band_eV": 1.46, "below_conduction_band_eV": 0.17}], "formation_energy_with_fermi_level_at_valence_band_top_eV": {"+1": -0.4, "-1": 2.51}, "formation_energy_with_fermi_level_in_mid_gap_eV": 0.41, "growth_for_these_energies": {"favours_the_defect": "most", "chemical_potentials_from_elements_at_0_K_eV": {"F": -3.19, "S": -0.52}, "in_equilibrium_with": ["elemental Ag", "solid Ag₂HgGeS₄ from the Materials Project", "solid Ge₃F₈ from the Materials Project", "solid Ag₈GeS₆ from the Materials Project"]}}, "structure": {"cell": {"a": 17.621, "b": 6.818, "c": 10.585, "beta": 92.79}, "sites": [["Ag", "4a", 0, 0.1067, 0], ["Ag", "4a", 0.0644, 0.2815, 0.3645], ["Ag", "4a", 0.2144, 0.3136, 0.0716], ["Ag", "4a", 0.2775, 0.1711, 0.4555], ["Hg", "4a", 0.4293, 0.1648, 0.186], ["Ge", "4a", 0.1385, 0.179, 0.7119], ["Ge", "4a", 0.3487, 0.3291, 0.7844], ["S", "4a", 0.0495, 0.3299, 0.8215], ["S", "4a", 0.1074, 0.1254, 0.1683], ["S", "4a", 0.1638, 0.3384, 0.5404], ["S", "4a", 0.2439, 0.1703, 0.8556], ["S", "4a", 0.3147, 0.3594, 0.2522], ["S", "4a", 0.3902, 0.1855, 0.6122], ["S", "4a", 0.4342, 0.2882, 0.9418]], "relaxed_in": "r²SCAN", "starting_structure": "a calculated one from the Materials Project"}, "ground_state": {"method": "r²SCAN", "program": "our DFT code", "energy_above_hull_meV_per_atom": 3, "magnetic_order": "none"}, "notes_on_the_results": {"notes": ["Aligned by the mean electrostatic potential, HSE06's valence-band top lies 0.49 eV below r²SCAN's, and its conduction-band bottom 0.21 eV above r²SCAN's, whose gap is 0.92 eV with the supercell's settings. These values leave out spin–orbit coupling, which hardly changes the ground state's gap. Unless it is said below, a deep level stays put while those edges move, so its depth changes by that edge's shift.", "The level (+1/−1) takes more than one electron at once (negative U), and there the charge 0 lies 0.16 eV higher by a hydrogen-like estimate.", "At a charge of +1, it has 1 Ge at 1.78 Å, where S had 1 Ge at 2.22 Å, 2 Ag at 2.53 to 2.72 Å and 1 Hg at 2.60 Å (of which 2 Ag are now 3.13 to 3.70 Å away and 1 Hg is now 3.56 Å away), and lies 0.7 Å off the site. At a charge of −1, it has 2 Ag at 2.27 to 2.47 Å and 1 Hg at 2.31 Å, where S had 1 Ge at 2.22 Å, 2 Ag at 2.53 to 2.72 Å and 1 Hg at 2.60 Å (of which 1 Ge is now 3.08 Å away), and lies 1.1 Å off the site, and one Ag atom has moved 0.9 Å towards the defect's site.", "These energies put the crystal 3 meV per atom above its competing phases of other formulas, which is within the functional's error, so it is taken as level with them, which narrows the chemical potentials' range or fixes them.", "F₂ is taken as no richer than at 1000 K and 1 bar, and all else is at 0 K. With the Fermi level less than 0.40 eV above the valence-band top its energy is below zero, so it would form until it had pushed the Fermi level back."]}, "run_times": {"this_property": ["Our DFT code, HSE06 single point with band energies (28 atoms, 30 k-points, bands at 3 k-points): 9.1 min on 32 vCPUs (AMD EPYC).", "Our DFT code, r²SCAN single point with band energies (28 atoms, 30 k-points, bands at 4 k-points): 18 s on 16 vCPUs (AMD EPYC).", "Our DFT code, r²SCAN DFPT Γ-point phonons, permittivity and Born charges with their ground state (28 atoms, 45 k-points, 144-point k-mesh for the density and further k-points of its own for the field's response): 14 min on 16 vCPUs (AMD EPYC).", "Our DFT code, r²SCAN DFPT Γ-point phonons with their ground state (28 atoms, 162 k-points): 23 min on 16 vCPUs (AMD EPYC).", "pydefect, finite-size charge corrections, 13 runs: 2 to 4 s each on 4 vCPUs (AMD EPYC), summing to 33 s.", "Its runs, timed or not, include those on the perfect crystal, and any on an element, but not those behind its hull of competing phases."]}}